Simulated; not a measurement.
{"formula": "KCuTe", "space_group": "P6_3/mmc", "property": "relaxed structure and formation energy", "method": {"name": "r²SCAN+rVV10", "program": "dft", "known_error": "On compounds with a large volume per atom in our tests, it missed measured formation enthalpies by 0.06 eV per atom and volumes by 1.7% on average. Its competing phases and elements may have used any of our builds. Put on one zero, their energies agreed within 0.13 meV per atom in nine of ten, but about one magnetic run in fifty ended in another state."}, "notes": ["A learned potential took the relaxation's first steps, and DFT finished it. No distortion of lower symmetry was looked for, except any that an order of spins or orbitals brings, so the crystal may be unstable against one.", "The values with spin–orbit coupling rest on a further run, with no atom moved. All the others leave it out.", "The hull is built from a list of measured and predicted phases of these elements, in the same method. Most of those were relaxed by a learned potential and then loosely by DFT, which in a few left the potential's cell as it was.", "In our tests the cohesive energies of 22 transition metals missed by 0.4 eV per atom on average, and a compound carries its elements' errors in proportion.", "The formation energy is relative to bcc K, fcc Cu and trigonal Te.", "r²SCAN+rVV10 puts Cu's and Ag's filled d levels too high, so such a compound's gap is typically 0.6 to 1.1 eV too narrow, and can close.", "With spin–orbit coupling a gap in r²SCAN+rVV10 is usually too narrow, so it needn't be nearer the real one than the gap without."], "structure": {"cell": {"a": 4.424, "c": 9.887}, "sites": [["K", "2a", 0, 0, 0], ["Cu", "2c", "1/3", "2/3", 0.25], ["Te", "2d", "1/3", "2/3", 0.75]], "relaxed_in": "r²SCAN+rVV10", "before_relaxation": {"source": "a measured one from the Crystallography Open Database", "space_group": "P6_3/mmc", "cell": {"a": 4.46, "c": 9.95}, "sites": [["K", "2a", 0, 0, 0], ["Cu", "2c", "1/3", "2/3", 0.25], ["Te", "2d", "1/3", "2/3", 0.75]]}}, "values": {"formation_energy_eV_per_atom": -0.687, "energy_above_hull_meV_per_atom": 2, "cohesive_energy_eV_per_atom": 3.21, "band_gap_eV": 1.12, "gap_is_direct": true, "least_direct_gap_eV": 1.12, "density_g_per_cm3": 4.56, "volume_Å3_per_atom": 27.93, "magnetic_order": "none", "formation_energy_with_spin_orbit_eV_per_atom": -0.68, "band_gap_with_spin_orbit_eV": 1.0, "least_direct_gap_with_spin_orbit_eV": 1.0, "dimensions_of_bonding": 3, "is_polar": false, "nearest_neighbours_Å": {"Cu–Te": 2.55, "K–Cu": 3.55}, "neighbours": {"K": "6 Cu at 3.55 Å and 6 Te at 3.55 Å [KTe₆ octahedron, angles 77 to 103°]", "Cu": "3 Te at 2.55 Å and 6 K at 3.55 Å [CuTe₃ trigonal plane]", "Te": "3 Cu at 2.55 Å and 6 K at 3.55 Å"}, "lowest_mixture_of_other_formulas": [{"formula": "K3Cu4Te4", "space_group": "Pbam", "share_of_atoms": 0.667, "formation_energy_eV_per_atom": -0.605, "structure_is_by_analogy": true}, {"formula": "K5Te3", "space_group": "I4/m", "share_of_atoms": 0.242, "formation_energy_eV_per_atom": -1.177, "structure_is_from": "the Materials Project"}, {"formula": "Cu", "share_of_atoms": 0.091}], "energy_above_that_mixture_meV_per_atom": 2}, "measured": ["Measured at an unlisted temperature: a = 4.460 Å and c = 9.950 Å (Zeitschrift für Naturforschung B 33, 370, 1978; COD 7221373). The relaxed volume is 2.2% smaller.", "Measured: volume 28.57 Å³/atom (diffraction)."], "notes_on_the_results": {"notes": ["Through its 3 Te, Cu shares corners with 6 Cu (Cu–Te–Cu 120°). That count leaves out K.", "Learned potentials relaxed some other structures of this formula and put them higher, and DFT didn't calculate them. The nearest are in space groups P4/nmm and Pnma, and are estimated to lie about 70 and 125 meV per atom higher.", "The relaxed crystal is itself among the listed phases, one from the Materials Project, and the Materials Project or the COD lists a sample in its space group.", "No moments survive from a start with parallel spins.", "The band gap is direct, at Γ."]}, "run_times": {"relaxation_and_ground_state": ["r²SCAN+rVV10 single point, 3 runs (6 atoms): from 5 s (75 k-points, spin-polarised) to 6 s (50 k-points) on 4 vCPUs (AMD EPYC), summing to 16 s.", "r²SCAN+rVV10 relaxation (6 atoms, 75 k-points, 5 steps): 7 s on 4 vCPUs (AMD EPYC).", "r²SCAN+rVV10 single point with band energies, 2 runs (6 atoms, 75 k-points): 5 s (bands at 3 k-points) and 8 s (bands at 60 k-points) on 4 vCPUs (AMD EPYC).", "r²SCAN+rVV10+SOC single point with band energies (6 atoms, 50 k-points, bands at 8 k-points): 11 s on 4 vCPUs (AMD EPYC).", "r²SCAN+rVV10+SOC single point with band energies (6 atoms, 50 k-points, with a search for the band edges over many further k-points): 6 s on 16 vCPUs (AMD EPYC).", "Together these used 4.7 vCPU-minutes."]}}